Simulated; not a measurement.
{"material": "amorphous Ta₂O₅ on GaAs", "family": "amorphous insulators on silicon, germanium and other cubic channels", "design": {"channel": "GaAs", "host": "Ta", "guest": null, "share": 0.3, "nitrogen": 0}, "what": "one periodic stack of amorphous Ta₂O₅ and GaAs(001), with two interfaces", "formula": "Ga48Ta36As40O102", "method": "A stack is periodic, with two abrupt interfaces on GaAs(001), and has no native oxide, interlayer, hydrogen or fixed charge. Both of the channel's faces end in Ga. The insulator has just enough extra anions to take the electrons of the faces' cut bonds. The insulator was melted and quenched between the faces by the learned potential PET-MAD, with every mass set to 25 u, under restraints that keep the channel whole, its back bonds free of anions, the anions apart and the film unpolarised. Then r²SCAN relaxed it for up to about eight steps at one k-point, with the channel's inner planes held, and lined up the two sides by the potentials at their atoms. The insulator's edges are medians over 6 cells of the glass alone, which PET-MAD quenched and r²SCAN relaxed. They are from PBE0 with 1/ε∞ of exact exchange, in one snapshot of PET-MAD's zero-point and 300 K vibrations. The channel's edges are HSE06's at r²SCAN's lattice, with the valence edge raised as spin–orbit coupling raises r²SCAN's. The code is our DFT code, but for the channel's lattice and spin–orbit shift and the glass's ε∞, which are VASP's.", "check_against_measurements": {"summary": "This method failed its check, against internal photoemission from one group on 12 channels and photoemission from seven groups on silicon. Between channels, a change in the insulator's conduction edge over the channel's valence edge was 0.68 eV off (root mean square), where 0.5 was allowed and predicting no change gives 0.70. A change of insulator was 0.69 eV off for electrons, against 0.64, and 0.87 for holes, against 0.92. Without silica, both were about twice as far off as predicting no change. Against internal photoemission, the conduction edges of insulators other than silica lay 0.5 eV too low on silicon, on average, and 0.5 eV too high on germanium. Barriers for holes were 0.7 eV too high on average, and Al₂O₃'s and HfO₂'s on silicon 0.9 to 2.3 eV too high. Nine of the alloy channels weren't compared, SiGe among them. The channel's gap, which the barrier for electrons subtracts, is unchecked, as are the density, the permittivity and the bonds.", "properties": {}}, "caveats": ["The potential feels no long-range field, and it sets where the ions near the interface end up, and so the interface's dipole. Melting eight pairs again in r²SCAN moved their mean barriers by up to 0.7 eV, and the standard errors leave that out.", "A stack has a gap if r²SCAN gives it over 0.3 eV at its one k-point. The others are averaged in, and the mean is unsound if they are the majority.", "By our own rule, a cell is partly crystallised if its cations' strongest Bragg peak is over half a perfect crystal's. Glassy ones have 0.15 to 0.4 of it, and some lie between.", "The hybrid's gaps of these glasses can miss those of real films by about 2 eV either way. Silica's is 9.9 eV against a measured 8.9 (Afanas'ev and Stesmans, 2000)."], "this_stack": {"electron_barrier_ev": 0.513, "hole_barrier_ev": 3.934, "r2scan_gap_at_one_k_point_ev": 1.075}, "mean_of_all_stacks": {"electron_barrier_ev": 1.08, "hole_barrier_ev": 3.368, "percent_with_a_gap": 90.0}, "partly_crystallised": false, "strongest_bragg_peak_of_the_cations": 0.272, "mean_atom_of_the_channel_faces": {"bonds_to_insulator_anions": 2.062, "bonds_to_insulator_cations": 0.062, "bonds_along_the_face": 0.0, "share_with_under_four_bonds": 0.062}, "largest_force_left_ev_angstrom": 0.06, "quench_ps": 14.1, "structure_from_learned_potential": {"lattice_angstrom": [[11.336, 0.0, 0.0], [0.0, 11.336, 0.0], [0.0, 0.0, 32.643]], "sites_fractional": [["Ga", 0.9992, 0.9869, 0.4289], ["Ga", 0.278, 0.2919, 0.4398], ["Ga", 0.0186, 0.5342, 0.4337], ["Ga", 0.237, 0.7156, 0.4377], ["Ga", 0.522, 0.0341, 0.438], ["Ga", 0.7225, 0.2352, 0.4329], ["Ga", 0.4964, 0.4716, 0.4291], ["Ga", 0.792, 0.7723, 0.441], ["As", 0.1265, 0.3811, 0.3945], ["As", 0.372, 0.1322, 0.3951], ["As", 0.1376, 0.8674, 0.3915], ["As", 0.3814, 0.6218, 0.3921], ["As", 0.6274, 0.3654, 0.3843], ["As", 0.8777, 0.1297, 0.3925], ["As", 0.6313, 0.8765, 0.3986], ["As", 0.8793, 0.6369, 0.3894], ["Ga", 0.0043, 0.2539, 0.3493], ["Ga", 0.2541, 0.0032, 0.3493], ["Ga", 0.0049, 0.7554, 0.3463], ["Ga", 0.2515, 0.501, 0.3486], ["Ga", 0.4945, 0.2435, 0.3461], ["Ga", 0.75, 0.9993, 0.3501], ["Ga", 0.5055, 0.7532, 0.3506], ["Ga", 0.753, 0.5039, 0.3474], ["As", 0.125, 0.125, 0.3039], ["As", 0.375, 0.375, 0.3039], ["As", 0.125, 0.625, 0.3039], ["As", 0.375, 0.875, 0.3039], ["As", 0.625, 0.125, 0.3039], ["As", 0.875, 0.375, 0.3039], ["As", 0.625, 0.625, 0.3039], ["As", 0.875, 0.875, 0.3039], ["Ga", 0.0, 0.0, 0.2605], ["Ga", 0.25, 0.25, 0.2605], ["Ga", 0.0, 0.5, 0.2605], ["Ga", 0.25, 0.75, 0.2605], ["Ga", 0.5, 0.0, 0.2605], ["Ga", 0.75, 0.25, 0.2605], ["Ga", 0.5, 0.5, 0.2605], ["Ga", 0.75, 0.75, 0.2605], ["As", 0.125, 0.375, 0.2171], ["As", 0.375, 0.125, 0.2171], ["As", 0.125, 0.875, 0.2171], ["As", 0.375, 0.625, 0.2171], ["As", 0.625, 0.375, 0.2171], ["As", 0.875, 0.125, 0.2171], ["As", 0.625, 0.875, 0.2171], ["As", 0.875, 0.625, 0.2171], ["Ga", 0.0, 0.25, 0.1736], ["Ga", 0.25, 0.0, 0.1736], ["Ga", 0.0, 0.75, 0.1736], ["Ga", 0.25, 0.5, 0.1736], ["Ga", 0.5, 0.25, 0.1736], ["Ga", 0.75, 0.0, 0.1736], ["Ga", 0.5, 0.75, 0.1736], ["Ga", 0.75, 0.5, 0.1736], ["As", 0.125, 0.125, 0.1302], ["As", 0.375, 0.375, 0.1302], ["As", 0.125, 0.625, 0.1302], ["As", 0.375, 0.875, 0.1302], ["As", 0.625, 0.125, 0.1302], ["As", 0.875, 0.375, 0.1302], ["As", 0.625, 0.625, 0.1302], ["As", 0.875, 0.875, 0.1302], ["Ga", 0.9945, 0.0016, 0.0841], ["Ga", 0.2515, 0.2479, 0.0911], ["Ga", 0.9945, 0.5046, 0.0895], ["Ga", 0.252, 0.7581, 0.0839], ["Ga", 0.505, 0.9927, 0.0863], ["Ga", 0.742, 0.2581, 0.0875], ["Ga", 0.501, 0.5022, 0.0857], ["Ga", 0.7496, 0.7587, 0.0849], ["As", 0.1191, 0.3692, 0.0528], ["As", 0.3765, 0.1269, 0.0493], ["As", 0.1308, 0.8912, 0.0381], ["As", 0.3861, 0.636, 0.0399], ["As", 0.6427, 0.3982, 0.0433], ["As", 0.865, 0.1372, 0.0433], ["As", 0.6318, 0.8838, 0.0362], ["As", 0.8855, 0.6372, 0.0448], ["Ga", 0.9881, 0.271, 0.0014], ["Ga", 0.262, 0.0283, 0.9969], ["Ga", 0.0304, 0.733, 0.0003], ["Ga", 0.2229, 0.5184, 0.0154], ["Ga", 0.4982, 0.271, 0.0157], ["Ga", 0.7127, 0.0638, 0.9944], ["Ga", 0.5589, 0.7172, 0.9934], ["Ga", 0.7925, 0.5327, 0.9885], ["O", 0.1118, 0.5925, 0.981], ["O", 0.4441, 0.7926, 0.6533], ["O", 0.8582, 0.0648, 0.6352], ["O", 0.0586, 0.7089, 0.7617], ["O", 0.3813, 0.0407, 0.7974], ["O", 0.2471, 0.0538, 0.55], ["Ta", 0.7852, 0.2391, 0.5351], ["Ta", 0.026, 0.4642, 0.9362], ["O", 0.5794, 0.169, 0.9804], ["Ta", 0.9551, 0.9601, 0.5167], ["Ta", 0.4773, 0.6297, 0.6627], ["O", 0.197, 0.2101, 0.8215], ["Ta", 0.1554, 0.3447, 0.7817], ["O", 0.8305, 0.4868, 0.6346], ["O", 0.2023, 0.3891, 0.7272], ["O", 0.8861, 0.2385, 0.581], ["O", 0.0908, 0.8485, 0.5333], ["O", 0.9405, 0.4789, 0.7193], ["O", 0.0621, 0.6034, 0.8967], ["O", 0.1226, 0.6277, 0.4591], ["O", 0.6515, 0.5977, 0.9775], ["O", 0.7924, 0.2279, 0.7924], ["O", 0.6344, 0.1523, 0.8624], ["O", 0.3001, 0.9633, 0.633], ["Ta", 0.0718, 0.7766, 0.8161], ["O", 0.3872, 0.2823, 0.5604], ["O", 0.2009, 0.8157, 0.6913], ["Ta", 0.4797, 0.5066, 0.8188], ["O", 0.4816, 0.4618, 0.6869], ["O", 0.0558, 0.0344, 0.4799], ["Ta", 0.6826, 0.7857, 0.7333], ["O", 0.1203, 0.3438, 0.9655], ["O", 0.3155, 0.4184, 0.7923], ["Ta", 0.7071, 0.5183, 0.5911], ["O", 0.8309, 0.1349, 0.7112], ["O", 0.9621, 0.1718, 0.9559], ["O", 0.7721, 0.6819, 0.5872], ["O", 0.2482, 0.1542, 0.9592], ["O", 0.5687, 0.1224, 0.7096], ["O", 0.9572, 0.7946, 0.9531], ["O", 0.3305, 0.6113, 0.6264], ["O", 0.8233, 0.6887, 0.7394], ["Ta", 0.2459, 0.0489, 0.8277], ["Ta", 0.4146, 0.885, 0.9174], ["O", 0.6766, 0.3541, 0.7212], ["O", 0.2919, 0.9921, 0.8769], ["Ta", 0.4343, 0.8463, 0.5127], ["O", 0.8117, 0.8774, 0.5383], ["O", 0.3973, 0.3818, 0.4584], ["O", 0.0849, 0.563, 0.6545], ["O", 0.6102, 0.9611, 0.6425], ["Ta", 0.5167, 0.2391, 0.5944], ["O", 0.0723, 0.0104, 0.7234], ["Ta", 0.6469, 0.7753, 0.8487], ["O", 0.6021, 0.3876, 0.5994], ["O", 0.9564, 0.3546, 0.9014], ["O", 0.8855, 0.5744, 0.9377], ["O", 0.792, 0.4214, 0.5483], ["Ta", 0.3585, 0.4572, 0.7325], ["O", 0.7425, 0.0834, 0.9384], ["O", 0.1218, 0.2457, 0.581], ["O", 0.525, 0.8785, 0.7383], ["O", 0.805, 0.4858, 0.789], ["O", 0.6515, 0.205, 0.6473], ["O", 0.195, 0.6826, 0.8335], ["Ta", 0.755, 0.5054, 0.4934], ["Ta", 0.7005, 0.7569, 0.5411], ["Ta", 0.7124, 0.3588, 0.7769], ["Ta", 0.9227, 0.7189, 0.9052], ["O", 0.6186, 0.0579, 0.7862], ["O", 0.2995, 0.7308, 0.9114], ["O", 0.3327, 0.0379, 0.717], ["Ta", 0.4703, 0.9172, 0.6132], ["O", 0.7632, 0.7328, 0.8895], ["O", 0.4334, 0.2666, 0.9142], ["O", 0.3233, 0.9205, 0.9628], ["O", 0.7823, 0.6858, 0.4915], ["O", 0.2177, 0.4535, 0.914], ["Ta", 0.2121, 0.9807, 0.6843], ["O", 0.9962, 0.2941, 0.6545], ["O", 0.3676, 0.3612, 0.9885], ["O", 0.2095, 0.2501, 0.4907], ["O", 0.8982, 0.8862, 0.4625], ["O", 0.1401, 0.933, 0.8072], ["O", 0.6675, 0.7813, 0.791], ["Ta", 0.2081, 0.6771, 0.6556], ["Ta", 0.9979, 0.1538, 0.6142], ["Ta", 0.9329, 0.5941, 0.7688], ["O", 0.6422, 0.1944, 0.5553], ["O", 0.5598, 0.8385, 0.5697], ["O", 0.4731, 0.0755, 0.5937], ["Ta", 0.5411, 0.2879, 0.689], ["O", 0.3414, 0.8556, 0.5653], ["O", 0.7259, 0.9272, 0.8498], ["O", 0.858, 0.102, 0.5163], ["O", 0.5161, 0.7886, 0.9457], ["O", 0.5075, 0.0237, 0.9176], ["O", 0.5758, 0.3706, 0.8108], ["O", 0.4629, 0.5624, 0.7657], ["Ta", 0.1767, 0.9094, 0.5758], ["O", 0.5922, 0.6074, 0.8388], ["O", 0.3728, 0.5342, 0.8619], ["O", 0.6443, 0.5779, 0.539], ["O", 0.4482, 0.9887, 0.4877], ["O", 0.9041, 0.4932, 0.4712], ["O", 0.7443, 0.9177, 0.7065], ["O", 0.5009, 0.8265, 0.864], ["O", 0.0579, 0.4662, 0.7944], ["O", 0.757, 0.3195, 0.4826], ["Ta", 0.5817, 0.176, 0.9175], ["O", 0.71, 0.297, 0.9208], ["Ta", 0.238, 0.6076, 0.885], ["O", 0.635, 0.1269, 0.4584], ["Ta", 0.7464, 0.0746, 0.8266], ["O", 0.3233, 0.7725, 0.4818], ["O", 0.3103, 0.6009, 0.7024], ["O", 0.9101, 0.4086, 0.9816], ["Ta", 0.4892, 0.0287, 0.7505], ["O", 0.0105, 0.8223, 0.8689], ["O", 0.5952, 0.6771, 0.703], ["O", 0.5828, 0.5992, 0.6226], ["O", 0.9285, 0.6715, 0.8212], ["O", 0.4336, 0.2657, 0.6455], ["Ta", 0.2874, 0.3044, 0.9439], ["Ta", 0.952, 0.0989, 0.747], ["O", 0.1108, 0.0767, 0.6488], ["Ta", 0.9636, 0.4509, 0.6647], ["O", 0.8841, 0.0149, 0.7898], ["Ta", 0.8554, 0.2115, 0.9151], ["O", 0.1496, 0.7825, 0.614], ["O", 0.6313, 0.5182, 0.458], ["O", 0.4314, 0.2969, 0.7334], ["O", 0.5745, 0.7743, 0.4973], ["Ta", 0.2415, 0.2136, 0.5441], ["O", 0.0368, 0.2352, 0.7619], ["Ta", 0.7254, 0.0606, 0.6687], ["O", 0.0259, 0.0197, 0.5744], ["O", 0.8705, 0.1312, 0.8656]]}, "structure_after_r2scan": {"lattice_angstrom": [[11.336, 0.0, 0.0], [0.0, 11.336, 0.0], [0.0, 0.0, 32.643]], "sites_fractional": [["Ga", 0.9958, 0.9829, 0.4267], ["Ga", 0.2778, 0.2868, 0.436], ["Ga", 0.017, 0.5289, 0.432], ["Ga", 0.2342, 0.7116, 0.4349], ["Ga", 0.5226, 0.0285, 0.436], ["Ga", 0.7218, 0.2286, 0.4299], ["Ga", 0.4947, 0.4674, 0.427], ["Ga", 0.7875, 0.763, 0.4392], ["As", 0.1251, 0.3778, 0.393], ["As", 0.3723, 0.1274, 0.3939], ["As", 0.1365, 0.8656, 0.3906], ["As", 0.3815, 0.6195, 0.3909], ["As", 0.6266, 0.362, 0.3827], ["As", 0.8773, 0.1265, 0.3911], ["As", 0.6305, 0.8718, 0.3975], ["As", 0.8777, 0.6321, 0.3883], ["Ga", 0.0034, 0.2524, 0.348], ["Ga", 0.2526, 0.0016, 0.3482], ["Ga", 0.0034, 0.7537, 0.3459], ["Ga", 0.2504, 0.4995, 0.3479], ["Ga", 0.4923, 0.241, 0.3452], ["Ga", 0.7484, 0.997, 0.3491], ["Ga", 0.5041, 0.7519, 0.3496], ["Ga", 0.7514, 0.5018, 0.3466], ["As", 0.125, 0.125, 0.3039], ["As", 0.375, 0.375, 0.3039], ["As", 0.125, 0.625, 0.3039], ["As", 0.375, 0.875, 0.3039], ["As", 0.625, 0.125, 0.3039], ["As", 0.875, 0.375, 0.3039], ["As", 0.625, 0.625, 0.3039], ["As", 0.875, 0.875, 0.3039], ["Ga", 0.0, 0.0, 0.2605], ["Ga", 0.25, 0.25, 0.2605], ["Ga", 0.0, 0.5, 0.2605], ["Ga", 0.25, 0.75, 0.2605], ["Ga", 0.5, 0.0, 0.2605], ["Ga", 0.75, 0.25, 0.2605], ["Ga", 0.5, 0.5, 0.2605], ["Ga", 0.75, 0.75, 0.2605], ["As", 0.125, 0.375, 0.2171], ["As", 0.375, 0.125, 0.2171], ["As", 0.125, 0.875, 0.2171], ["As", 0.375, 0.625, 0.2171], ["As", 0.625, 0.375, 0.2171], ["As", 0.875, 0.125, 0.2171], ["As", 0.625, 0.875, 0.2171], ["As", 0.875, 0.625, 0.2171], ["Ga", 0.0, 0.25, 0.1736], ["Ga", 0.25, 0.0, 0.1736], ["Ga", 0.0, 0.75, 0.1736], ["Ga", 0.25, 0.5, 0.1736], ["Ga", 0.5, 0.25, 0.1736], ["Ga", 0.75, 0.0, 0.1736], ["Ga", 0.5, 0.75, 0.1736], ["Ga", 0.75, 0.5, 0.1736], ["As", 0.125, 0.125, 0.1302], ["As", 0.375, 0.375, 0.1302], ["As", 0.125, 0.625, 0.1302], ["As", 0.375, 0.875, 0.1302], ["As", 0.625, 0.125, 0.1302], ["As", 0.875, 0.375, 0.1302], ["As", 0.625, 0.625, 0.1302], ["As", 0.875, 0.875, 0.1302], ["Ga", 0.9935, 0.9998, 0.0846], ["Ga", 0.2496, 0.2492, 0.0906], ["Ga", 0.9953, 0.5028, 0.0895], ["Ga", 0.2504, 0.757, 0.0844], ["Ga", 0.5048, 0.9922, 0.0864], ["Ga", 0.7443, 0.2549, 0.0871], ["Ga", 0.4987, 0.5034, 0.0856], ["Ga", 0.7486, 0.758, 0.0848], ["As", 0.1141, 0.3646, 0.051], ["As", 0.3702, 0.1207, 0.0489], ["As", 0.123, 0.8825, 0.0377], ["As", 0.3797, 0.6327, 0.039], ["As", 0.6357, 0.3902, 0.0424], ["As", 0.8588, 0.1272, 0.0418], ["As", 0.6258, 0.8792, 0.0355], ["As", 0.8774, 0.6282, 0.0448], ["Ga", 0.9811, 0.2593, 0.0003], ["Ga", 0.2534, 0.018, 0.9974], ["Ga", 0.0185, 0.7238, 0.9999], ["Ga", 0.2136, 0.5175, 0.0147], ["Ga", 0.4886, 0.2638, 0.0143], ["Ga", 0.7028, 0.0536, 0.9927], ["Ga", 0.5482, 0.7109, 0.9935], ["Ga", 0.7735, 0.5141, 0.9926], ["O", 0.101, 0.5852, 0.9795], ["O", 0.4321, 0.7792, 0.6503], ["O", 0.8467, 0.0468, 0.6312], ["O", 0.0444, 0.6867, 0.7596], ["O", 0.3545, 0.0213, 0.7909], ["O", 0.2376, 0.0338, 0.5424], ["Ta", 0.7735, 0.2237, 0.5318], ["Ta", 0.0097, 0.4508, 0.9356], ["O", 0.5687, 0.1607, 0.9782], ["Ta", 0.9487, 0.9468, 0.5134], ["Ta", 0.4596, 0.6132, 0.6607], ["O", 0.1784, 0.1935, 0.8191], ["Ta", 0.1352, 0.3257, 0.779], ["O", 0.8129, 0.4702, 0.6308], ["O", 0.1824, 0.369, 0.7242], ["O", 0.8726, 0.2237, 0.5783], ["O", 0.0818, 0.834, 0.5281], ["O", 0.9234, 0.4638, 0.7151], ["O", 0.0429, 0.5917, 0.8961], ["O", 0.1216, 0.6227, 0.4567], ["O", 0.6469, 0.5987, 0.9759], ["O", 0.7735, 0.2116, 0.7899], ["O", 0.6191, 0.1378, 0.8601], ["O", 0.2766, 0.9424, 0.6271], ["Ta", 0.0468, 0.7619, 0.8144], ["O", 0.3755, 0.263, 0.5554], ["O", 0.1813, 0.7939, 0.685], ["Ta", 0.4573, 0.4903, 0.8157], ["O", 0.4658, 0.445, 0.6837], ["O", 0.0487, 0.0288, 0.4785], ["Ta", 0.6675, 0.7698, 0.7303], ["O", 0.1061, 0.3291, 0.9635], ["O", 0.295, 0.3992, 0.7884], ["Ta", 0.6909, 0.5064, 0.588], ["O", 0.8154, 0.1182, 0.7077], ["O", 0.9463, 0.1621, 0.9535], ["O", 0.7553, 0.6698, 0.5865], ["O", 0.2394, 0.1448, 0.9598], ["O", 0.5498, 0.1051, 0.7056], ["O", 0.939, 0.7861, 0.9532], ["O", 0.3185, 0.6002, 0.6216], ["O", 0.8086, 0.6733, 0.7341], ["Ta", 0.2257, 0.0317, 0.8248], ["Ta", 0.3994, 0.8724, 0.916], ["O", 0.6573, 0.3369, 0.719], ["O", 0.2789, 0.9756, 0.873], ["Ta", 0.4334, 0.8399, 0.5095], ["O", 0.806, 0.8654, 0.5365], ["O", 0.3933, 0.3788, 0.4558], ["O", 0.0691, 0.5412, 0.6477], ["O", 0.6007, 0.9447, 0.6373], ["Ta", 0.5033, 0.2244, 0.5899], ["O", 0.0528, 0.9835, 0.719], ["Ta", 0.632, 0.7591, 0.8462], ["O", 0.586, 0.373, 0.5952], ["O", 0.9411, 0.3442, 0.8996], ["O", 0.87, 0.5611, 0.9378], ["O", 0.7786, 0.408, 0.5464], ["Ta", 0.3388, 0.4374, 0.7287], ["O", 0.7294, 0.0715, 0.9361], ["O", 0.1091, 0.2237, 0.5757], ["O", 0.5095, 0.8628, 0.7353], ["O", 0.7849, 0.4704, 0.7848], ["O", 0.6393, 0.1892, 0.6446], ["O", 0.1702, 0.6695, 0.8324], ["Ta", 0.7542, 0.4936, 0.4914], ["Ta", 0.6945, 0.7457, 0.5385], ["Ta", 0.6927, 0.3425, 0.7747], ["Ta", 0.9019, 0.7042, 0.9071], ["O", 0.5986, 0.0451, 0.7837], ["O", 0.2849, 0.7214, 0.9079], ["O", 0.3174, 0.0155, 0.7106], ["Ta", 0.4563, 0.9001, 0.6096], ["O", 0.7435, 0.7165, 0.8879], ["O", 0.4202, 0.255, 0.9124], ["O", 0.3067, 0.9133, 0.9599], ["O", 0.7805, 0.6759, 0.4903], ["O", 0.2023, 0.4442, 0.9135], ["Ta", 0.1932, 0.9612, 0.6802], ["O", 0.9826, 0.2784, 0.6499], ["O", 0.3583, 0.3531, 0.9866], ["O", 0.2046, 0.2387, 0.4857], ["O", 0.8942, 0.8782, 0.4598], ["O", 0.1147, 0.9187, 0.8054], ["O", 0.6534, 0.7641, 0.7877], ["Ta", 0.1894, 0.6583, 0.6491], ["Ta", 0.9886, 0.1404, 0.6103], ["Ta", 0.9158, 0.578, 0.7645], ["O", 0.6291, 0.1774, 0.5518], ["O", 0.5509, 0.8285, 0.5661], ["O", 0.4567, 0.0608, 0.593], ["Ta", 0.5264, 0.27, 0.6852], ["O", 0.3355, 0.84, 0.5619], ["O", 0.7112, 0.911, 0.8455], ["O", 0.8487, 0.0877, 0.5142], ["O", 0.5003, 0.7793, 0.9451], ["O", 0.4926, 0.0122, 0.9151], ["O", 0.5552, 0.3551, 0.808], ["O", 0.4405, 0.5434, 0.7622], ["Ta", 0.1697, 0.8918, 0.5708], ["O", 0.569, 0.5936, 0.8344], ["O", 0.3463, 0.5207, 0.8573], ["O", 0.6362, 0.5674, 0.5357], ["O", 0.4468, 0.9833, 0.4854], ["O", 0.9045, 0.4859, 0.4703], ["O", 0.7293, 0.9013, 0.7031], ["O", 0.4884, 0.8129, 0.8621], ["O", 0.0355, 0.4461, 0.7909], ["O", 0.7573, 0.31, 0.4802], ["Ta", 0.5658, 0.1646, 0.9164], ["O", 0.6961, 0.2847, 0.9172], ["Ta", 0.2178, 0.5964, 0.8839], ["O", 0.6341, 0.1227, 0.4566], ["Ta", 0.7302, 0.0622, 0.8251], ["O", 0.3226, 0.7673, 0.4787], ["O", 0.294, 0.5803, 0.6972], ["O", 0.9, 0.3973, 0.9813], ["Ta", 0.4734, 0.0127, 0.7477], ["O", 0.9863, 0.8012, 0.867], ["O", 0.5784, 0.6607, 0.7003], ["O", 0.5642, 0.5816, 0.6203], ["O", 0.9019, 0.6588, 0.8158], ["O", 0.4206, 0.2533, 0.6411], ["Ta", 0.2747, 0.2945, 0.9435], ["Ta", 0.9357, 0.0763, 0.7432], ["O", 0.0981, 0.0694, 0.6477], ["Ta", 0.9465, 0.4341, 0.6606], ["O", 0.8648, 0.9973, 0.7862], ["Ta", 0.8407, 0.1977, 0.9128], ["O", 0.1348, 0.7595, 0.6067], ["O", 0.6326, 0.5104, 0.4557], ["O", 0.411, 0.2784, 0.7286], ["O", 0.5737, 0.7675, 0.4937], ["Ta", 0.2304, 0.1946, 0.5382], ["O", 0.0219, 0.2115, 0.7579], ["Ta", 0.714, 0.0429, 0.6643], ["O", 0.0208, 0.0012, 0.5725], ["O", 0.856, 0.1164, 0.8628]]}, "definitions": "The barrier for holes is the channel's valence edge less the insulator's, and that for electrons is the insulator's conduction edge less the channel's. By our own rule, the glass's valence edge passes over one filled level for every 20 anions, which in oxides usually puts it 0.2 to 0.7 eV under the highest, and with nitrogen can put it further. Its conduction edge passes over up to as many empty levels that are spread over fewer than ten atoms.", "run_times": ["r²SCAN and HSE06 on the channel's crystal in our DFT code (8 atoms): 46 s on 16 vCPUs (Intel Xeon).", "melt, quench and vibrations of the glass with PET-MAD, 6 runs (98 atoms): 900 to 1,981 s each on 4 vCPUs (AMD EPYC, Intel Xeon).", "r²SCAN relaxation of the glass in our DFT code, 6 runs (98 atoms): 135 to 507 s each on 16 vCPUs (AMD EPYC, Intel Xeon).", "levels of the glass in our DFT code, once with HSE06 and twice with dielectric-dependent PBE0, 6 runs (98 atoms): 205 to 414 s each on 16 vCPUs (AMD EPYC).", "melt and quench of the insulator on the channel with PET-MAD, 10 runs (226 atoms): 591 to 1,848 s each on 16 vCPUs (AMD EPYC, Intel Xeon).", "r²SCAN relaxation of the stack in our DFT code, 10 runs (226 atoms): 220 to 1,023 s each on 16 vCPUs (AMD EPYC, Intel Xeon)."]}